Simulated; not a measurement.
{"fragment": "CH", "formula": "CH", "covered_by": "Cl*, 6 in the cell, or 3.9 a nm²", "face": "NbSi₂(10-12)", "about": "Part of a network of reactions for the thermal atomic layer deposition of NbSi2 on itself. The slab was cut from the crystal at rev-vdW-DF2's lattice (a = 4.810, c = 6.607 Å), and is 7.6 Å thick, with its lowest 52% of atoms held and Si outermost. In rev-vdW-DF2 it had the lowest surface energy, by only 1 to 3%, of 24 endings of 6 low-index faces that aren't polar, each in its smallest cell, at chemical potentials midway between those of the film's equilibria with its two neighbouring solids. In rev-vdW-DF2's tests of this slab with Cl, CO and an adatom, a finer k-mesh than the energies' moved an energy of adsorption by up to 0.006 eV (0.5%), a wider cell (where the site was the same) by 0.01 eV (1.0%), and more held layers by 0.03 eV (2.5%), where the percentages are of those energies' mean size.", "method": "Plane-wave PAW DFT in our DFT code. rev-vdW-DF2 made the structures and vibrations, from starts that learned potentials proposed, and r²SCAN+rVV10, optB88-vdW and RPBE are single points on those structures. optB88-vdW is close kin to rev-vdW-DF2, so their agreement shows little. RPBE has no dispersion, so it binds large fragments too weakly, to the slab and to each other. A star marks what is adsorbed. Energies are electronic, with no zero-point energy unless they say so. PET-MAD ran with D3 dispersion. The slab is Nb27Si60, with its lowest 45 atoms held, in a cell of 1.53 nm² by 22.5 Å, with a dipole correction. Its k-mesh is 2×2 shifted for structures and 3×3 shifted for energies, which are extrapolated from a Gaussian smearing of 0.2 eV. Each energy had a search for lower electronic states. rev-vdW-DF2's also tested for a magnet, and the other methods have spin only where it found one. In a bond or a structure the slab's atoms are marked (s) and the layer's (l), and z is from the slab's highest atom under the layer alone. Atoms count as bonded within 1.22 times the sum of their covalent radii plus 0.1 Å, and hollows of different stacking aren't told apart. Wavenumbers are with the slab held still, so by the reduced mass the stretch of a bond to one of its atoms is too low, by up to about half where that atom is much the lighter. The layer is held still too, so the stretch of a heavy atom's bond to one of its light atoms can be several times too low. The layer's copies are spectators, and whatever the equation names is added to them. Every structure has that same count, which stay whole on the slab but are arranged anew, and its energy is taken against the layer alone, as its own search arranged it, which needn't be the lowest way. What is added can squeeze the spectators into the rest of a small cell, which can cost more than on a wide face at this coverage. Only a metal atom that is added, bare or in a complex, may bond to spectators, and not if one of its ligands is their like. Any other bond to one counts as another species, and so as another step. Whether such a layer would form, or last at a process's temperature, isn't tested here.", "the_layer_alone_in_rev-vdW-DF2": {"copies_by_their_bonds": {"Cl to 1 Nb and 1 Si": 6}}, "known_errors": ["Against 9 binding energies of H, O and small molecules on Ru, Rh and Ir, derived from measurements, the mean absolute error was 0.33 eV (29% of the mean size) in rev-vdW-DF2, 0.49 (43%) in r²SCAN+rVV10, 0.33 (29%) in optB88-vdW and 0.29 (25%) in RPBE. In rev-vdW-DF2, all of them were too strong. RPBE's error is mostly that of NH₃ and two alkanes, which it binds too weakly or not at all. In rev-vdW-DF2, 7 differences between them of over 0.2 eV (0.61 on average) were 25% off, and 100% had the right sign. So rev-vdW-DF2 missed our pass mark (0.2 eV and 25%, with differences under 50% off and 85% right in sign). Trends between faces are barely tested. No measured case had a halogen, a precursor or a large ligand, or was on Mo or a compound.", "That check is of clean faces. Among spectators only two values were checked, water's binding among O on Ru and CO's barrier to burning among O on Rh (with 0.44 of a layer, against the measured 0.5), and the mean absolute error was 0.18 eV (20% of the mean size) in rev-vdW-DF2, 0.33 (37%) in r²SCAN+rVV10, 0.18 (21%) in optB88-vdW and 0.27 (30%) in RPBE. These are too few for a pass.", "A lower arrangement may exist. A fragment that is no step's reactant has seldom had such a start.", "Of 161 random states and tops on covered faces, a search twice as long from another seed found one lower by over 0.1 eV for 29 (18%), by 1.12 eV at most, and only a higher one for 25. It found one for 1 of the 2 that had none.", "In 14 random cases with no spin in the narrower cells, VASP's r²SCAN+rVV10 gave the saddles' heights over their two ends within 0.008 eV of this program's on average (1.0% of their mean size), and 0.04 eV at worst."], "search": "The learned potential PET-MAD relaxed 62 starts, and then 32 changes to the lowest. Some were set aside, as it bonded to a spectator (1 start). Another learned potential relaxed the lowest again. DFT relaxed 2 of the proposed structures.", "reaction": "CH4(g) → CH* + 1.5 H2(g)", "its_energy_eV": {"covered": {"rev-vdW-DF2": 0.56, "r²SCAN+rVV10": 0.56, "optB88-vdW": 0.54, "RPBE": 0.95, "range": "0.41 eV, 63% of their mean size (0.02 eV without RPBE)", "signs": "agree"}, "clean": {"rev-vdW-DF2": 0.73, "r²SCAN+rVV10": 0.79, "optB88-vdW": 0.71, "RPBE": 1.12}}, "rise_from_the_clean_face_eV": {"rev-vdW-DF2": -0.18, "r²SCAN+rVV10": -0.23, "optB88-vdW": -0.18, "RPBE": -0.17, "range": "0.06 eV, 32% of their mean size (0.05 eV without RPBE)", "signs": "agree"}, "in_rev-vdW-DF2": {"bonded": "C to 1 Nb and 2 Si", "bonded_on_the_clean_face": "C to 1 Nb and 2 Si", "bonds_to_the_slab_Å": {"C1–Si(s)": [1.83, 1.86], "C1–Nb(s)": [2.34]}, "own_bonds_Å": {"C1–H2": 1.09}, "bader_charge_e": -1.71, "bader_charges_e": {"C1": -1.78, "H2": 0.07}, "work_function_eV": {"the_layer_alone": 4.69, "with_it": 4.61}, "wavenumbers_cm-1": "332 570 628 664 872 3058", "to_the_nearest_spectators_Å": ["H2–Cl(l) 2.72", "C1–Cl(l) 4.80", "C1–Cl(l) 5.18"], "structure_Å": "C1 0.00 0.00 0.37; H2 0.44 -0.35 1.31; Nb(s) -0.15 -1.33 -1.55; Si(s) 0.82 1.32 -0.59; Si(s) -1.84 -0.06 0.12; Cl(l) 3.02 -1.19 1.23; Cl(l) -0.27 -4.71 1.22; Cl(l) -4.85 1.31 1.62"}, "run_times": ["a search for a fragment's layers with the learned potential PET-MAD (107 atoms): 3,596 s on 16 vCPUs (AMD EPYC).", "anneals by molecular dynamics, and relaxations with a learned potential, and not DFT (93 atoms): 113 s on one shared H100.", "relaxations with a learned potential, and not DFT, 2 runs (93 to 95 atoms): 1 to 2 s each on one shared H100.", "rev-vdW-DF2 relaxation of a slab in our DFT code, 7 runs (93 to 95 atoms): 58 to 241 s each on 16 vCPUs (AMD EPYC, Intel Xeon).", "rev-vdW-DF2 single point on a slab in our DFT code, with a search for lower electronic states, 3 runs (93 to 95 atoms): 20 to 455 s each on 16 vCPUs (AMD EPYC, Intel Xeon).", "a search for a fragment's poses with the learned potential PET-MAD (89 atoms): 212 s on 16 vCPUs (Intel Xeon).", "a search for a fragment's poses among spectators with the learned potential PET-MAD (95 atoms): 208 s on 16 vCPUs (Intel Xeon).", "r²SCAN+rVV10 single point on a slab in our DFT code, with a search for lower electronic states, 2 runs (93 to 95 atoms): 144 to 336 s each on 16 vCPUs (AMD EPYC, Intel Xeon).", "optB88-vdW single point on a slab in our DFT code, with a search for lower electronic states, 2 runs (93 to 95 atoms): 76 to 112 s each on 16 vCPUs (AMD EPYC, Intel Xeon).", "RPBE single point on a slab in our DFT code, with a search for lower electronic states, 2 runs (93 to 95 atoms): 34 to 43 s each on 16 vCPUs (AMD EPYC).", "rev-vdW-DF2 force constants of an adsorbate by finite differences in our DFT code (95 atoms): 199 s on 16 vCPUs (AMD EPYC)."]}